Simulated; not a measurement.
{"formula": "CuMnSbS4", "space_group": "Imma", "property": "Bader charges", "method": {"name": "r²SCAN, with Bader's analysis of the density", "program": "our DFT code", "known_error": "In our tests on over 100 crystals, our DFT code's and VASP's mean charges of an element differed by 0.01 e in the median, and by about 0.3 e at most, in perchlorates, where our DFT code's match a calculation with all the electrons."}, "notes": ["A Bader charge is not an oxidation state: in a salt it's usually smaller, and in an alloy it also counts how the atoms share the space.", "Our own script averages the atoms' charges, and gives any maximum of the density on a bond between two like atoms of a non-metal or metalloid to those atoms.", "Electrons between the atoms, as in an electride, count as an atom's unless the density has a maximum there.", "The values leave out spin–orbit coupling.", "The remaining notes are on the crystal's structure and ground state.", "Without a U, r²SCAN can turn an insulating sulfide or selenide with moments into a metal, as r²SCAN did GaV₄S₈ in our tests, though most such metals had no gap in HSE06 either.", "r²SCAN can give a metal moments that are too large, or that the real one lacks, and can choose the wrong order."], "values": {"mean_charges_e": {"Cu": 0.62, "Mn": 1.31, "Sb": 1.5, "S": -0.86}, "mean_basin_volumes_Å3": {"Cu": 14.2, "Mn": 10.6, "Sb": 16.7, "S": 24.0}}, "structure": {"cell": {"a": 7.172, "b": 7.283, "c": 10.529}, "sites": [["Cu", "4e", 0, 0.25, 0.6414], ["Mn", "4c", 0.25, 0.25, 0.25], ["Sb", "4a", 0, 0, 0], ["S", "8h", 0, 0.0168, 0.2458], ["S", "8i", 0.2398, 0.25, 0.4941]], "relaxed_in": "r²SCAN", "starting_structure": "a calculated one from the Alexandria database"}, "ground_state": {"method": "r²SCAN", "program": "our DFT code", "energy_above_hull_meV_per_atom": 43, "magnetic_order": "ferromagnetic"}, "run_times": {"this_property": ["Our DFT code, r²SCAN single point with Bader charges (14 atoms, 384 k-points, spin-polarised): 2.3 min on 16 vCPUs (Intel Xeon)."]}}